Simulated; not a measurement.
{"formula": "Ni2Rh3O8", "space_group": "C2/m", "property": "Bader charges", "method": {"name": "r²SCAN+U (U = 2.4 eV on Ni), with Bader's analysis of the density", "program": "our DFT code", "known_error": "In our tests on over 100 crystals, our DFT code's and VASP's mean charges of an element differed by 0.01 e in the median, and by about 0.3 e at most, in perchlorates, where our DFT code's match a calculation with all the electrons."}, "notes": ["Sites are numbered by element in the order of the structure's list, and are given only where an element's atoms differ by 0.05 e or more.", "A Bader charge is not an oxidation state: in a salt it's usually smaller, and in an alloy it also counts how the atoms share the space.", "Our own script averages the atoms' charges, and gives any maximum of the density on a bond between two like atoms of a non-metal or metalloid to those atoms.", "Electrons between the atoms, as in an electride, count as an atom's unless the density has a maximum there.", "The remaining notes are on the crystal's structure and ground state.", "r²SCAN+U can choose the wrong magnetic order, or give one to a crystal that really has none."], "caution": "The crystal's structure or ground state is in some doubt; see the notes after the results.", "values": {"mean_charges_e": {"Ni": 1.37, "Rh": 1.58, "O": -0.94}, "charges_of_unlike_sites_e": {"Rh1": 1.42, "Rh2": 1.66, "O1": -0.87, "O2": -0.85, "O3": -1.01}, "mean_basin_volumes_Å3": {"Ni": 9.7, "Rh": 10.9, "O": 11.2}}, "structure": {"cell": {"a": 9.359, "b": 5.921, "c": 5.149, "beta": 98.04}, "sites": [["Ni", "4i", 0.2885, 0, 0.9406], ["Rh", "2a", 0, 0, 0], ["Rh", "4h", 0, 0.2555, 0.5], ["O", "4i", 0.1051, 0, 0.3626], ["O", "4i", 0.3945, 0, 0.6389], ["O", "8j", 0.1258, 0.2322, 0.8489]], "relaxed_in": "r²SCAN+U (U = 2.4 eV on Ni)", "starting_structure": "a calculated one from the Alexandria database"}, "ground_state": {"method": "r²SCAN+U", "program": "our DFT code", "energy_above_hull_meV_per_atom": 124, "magnetic_order": "antiferromagnetic", "kind_of_order_is_decided_in_this_method": false}, "notes_on_the_results": {"notes": ["The remaining notes are on the crystal's structure and ground state.", "The magnetic order is undecided, since the lowest states are too close to rank with confidence.", "The crystal comes out as a metal with its U, which suits insulators: a U favours moments, and an order of charges or orbitals that would open a gap can be missed.", "The ground state leaves out spin–orbit coupling, which is strong on Rh, and can change or remove the moments, and with them the order and any gap."]}, "run_times": {"this_property": ["Our DFT code, r²SCAN+U single point with Bader charges (26 atoms, 360 k-points, spin-polarised): 2.4 min on 16 vCPUs (AMD EPYC)."]}}